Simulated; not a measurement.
{"formula": "Be2B", "space_group": "Fm-3m", "property": "relaxed structure and ground state", "method": {"name": "MS2", "program": "VASP 6.6.1", "in_general": "The crystal is relaxed with density functional theory in VASP, a plane-wave PAW code, using MS2, a meta-GGA functional, with spin. DFT starts from a learned potential's guess (PET-MAD or PET-OMat) where that lies near the starting structure, and from the starting structure too where the guess goes far. A few collinear magnetic orders are tried wherever a moment survives, and the relaxation keeps the starting symmetry unless such an order lowers it. All this is at 0 K, for perfectly ordered crystals, without zero-point energy, spin–orbit coupling, a Hubbard U or long-range dispersion forces. VASP gives the energies, forces and stresses, and our own optimiser moves the atoms and the cell, with the stress corrected for the finite cutoff. In our tests, runs on one structure settled in states up to 0.17 eV per atom apart, and volumes were up to 8% too small."}, "structure": {"cell": {"a": 4.556}, "sites": [["Be", "8c", 0.25, 0.25, 0.25], ["B", "4a", 0, 0, 0]], "relaxed_in": "MS2", "starting_structure": "a measured one from the Crystallography Open Database", "before_relaxation": {"space_group": "Fm-3m", "cell": {"a": 4.67}, "sites": [["Be", "8c", 0.25, 0.25, 0.25], ["B", "4a", 0, 0, 0]]}}, "values": {"volume_Å3_per_atom": 7.88, "density_g_per_cm3": 2.02, "formation_energy_eV_per_atom": 0.072, "band_gap_eV": 0.0, "magnetic_order": "none"}, "measured": ["Measured at an unlisted temperature: a = 4.670 Å (Wyckoff, Crystal Structures, volume 1, 1963; COD 9009052). The relaxed volume is 7.2% smaller."], "notes_on_the_results": {"notes": ["Relaxed Be₂B: space group Fm-3m, 3 atoms in the primitive cell, 7.88 Å³ per atom, 2.02 g/cm³", "Neighbours: Be has 4 B at 1.97 Å and 6 Be at 2.28 Å [BeB₄ tetrahedron]. B has 8 Be at 1.97 Å [BBe₈ cube].", "Formation energy: 0.072 eV per atom, from hcp Be (space group P6_3/mmc) and α-rhombohedral B (space group R-3m).", "Magnetism: no moments survive from a start with parallel spins.", "Band gap (MS2): none, so it is a metal. The density of states at the Fermi level, averaged over about 0.1 eV, is 0.25 per eV per atom."]}, "run_times": {"this_calculation": ["VASP, MS2 single point (3 atoms, 6×6×6 k-mesh, spin-polarised, light settings): 6 s on 4 vCPUs (Intel Xeon).", "The learned potential PET-OMat, finite-difference Hessian to precondition DFT's relaxation, 2 runs (3 atoms): 7 to 9 s each on 4 vCPUs (AMD EPYC).", "VASP, MS2 relaxation, 2 runs (3 atoms, 3 steps): 12 s (9×9×9 k-mesh) and 40 s (17×17×17 k-mesh) on 4 vCPUs.", "VASP, MS2 single point with band energies (3 atoms, 12×12×12 k-mesh, bands at 145 k-points): 16 s on 4 vCPUs (Intel Xeon).", "Together these used 6.0 vCPU-minutes."]}}